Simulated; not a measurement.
{"formula": "CaIrTeO6", "space_group": "P-31c", "property": "effective masses", "method": {"name": "r²SCAN without spin–orbit coupling or phonons, as the bare bands' conductivity masses, averaged over each edge's carriers at 300 K", "program": "The DFT code and BoltzTraP2 26.3.1", "known_error": "We have no test on magnets or on bands as narrow as its electrons' and holes', whose masses depend strongly on the functional, and whose real carriers often hop as small polarons."}, "notes": ["A carrier's mass is the harmonic mean over directions.", "The distance to the next band is the least at one k-point, among the states within 0.1 eV of the edge.", "The masses are averaged over magnetic domains.", "Spin–orbit coupling on its heavy atoms can change the masses markedly.", "The moments are held in their order, which a real crystal may have lost at 300 K. Another order, even of nearly the same energy, can halve or double a heavy mass.", "Values are capped at 50 mₑ. A heavier mass is only rough, and the interpolation's noise can make it far too light.", "The remaining notes are on the crystal's structure and ground state.", "The magnetic orders were compared without spin–orbit coupling, which is strong on Ir, and can change which is lowest.", "r²SCAN can choose the wrong magnetic order, or give one to a crystal that really has none."], "caution": "Some of these results are doubtful; see the notes after them.", "structure": {"cell": {"a": 5.228, "c": 9.957}, "sites": [["Ca", "2b", 0, 0, 0], ["Ir", "2c", "1/3", "2/3", 0.25], ["Te", "2d", "2/3", "1/3", 0.25], ["O", "12i", 0.0069, 0.3674, 0.6434]], "relaxed_in": "r²SCAN", "starting_structure": "a calculated one from the Alexandria database"}, "values": {"electron_mass_mₑ": 11, "electron_masses_by_direction_mₑ": {"in the ab plane": 7.1, "along c": "over 50"}, "electron_density_of_states_mass_mₑ": 12, "effective_density_of_conduction_states_at_300_K_per_cm3": 1e+21, "conduction_bottom_at": "A", "distance_to_the_next_conduction_band_of_its_spin_eV": 2.01, "hole_mass_mₑ": 3.5, "hole_masses_by_direction_mₑ": {"in the ab plane": 2.3, "along c": "over 50"}, "hole_density_of_states_mass_mₑ": 9.6, "effective_density_of_valence_states_at_300_K_per_cm3": 7.4e+20, "valence_top_at": "M", "distance_to_the_next_valence_band_of_its_spin_eV": 0.16}, "ground_state": {"method": "r²SCAN", "program": "dft", "energy_above_hull_meV_per_atom": 33, "magnetic_order": "antiferromagnetic", "kind_of_order_is_decided_in_this_method": false}, "notes_on_the_results": {"notes": ["Electrons, whose edge lies at A: 7.07 mₑ in the ab plane and 940 along c, with a harmonic mean of 10.6. Their density-of-states mass, with all bands and valleys, is 12.0 mₑ. At the edge's own wavevector, the next band of its spin lies 2.40 eV higher. Among the states within 0.1 eV of the edge, that vertical distance falls to about 2.01 eV.", "Holes, whose edge lies at M: 2.34 mₑ in the ab plane and 110 along c, with a harmonic mean of 3.47. Their density-of-states mass, with all bands and valleys, is 9.58 mₑ. At the edge's own wavevector, the next band of its spin lies 0.28 eV lower. Among the states within 0.1 eV of the edge, that vertical distance falls to about 0.16 eV.", "The gap of these bands, 0.37 eV, is well under HSE06's, 1.67, but HSE06 can overstate the gaps of such compounds, so either may be the nearer.", "The real crystal may be a metal, without these band edges.", "The remaining notes are on the crystal's structure and ground state.", "The magnetic order is undecided, since the lowest states are too close to rank with confidence.", "The gap depends on the order: in r²SCAN and on the same k-points, another state, with a net moment of 1.0 μB per formula unit, has a gap that is 0.12 eV narrower.", "A distortion to a lower symmetry strains the crystal by up to 1.3% and shifts atoms by up to 0.05 Å, which is averaged out in the structure that is given.", "Without a U, the gap in r²SCAN of a compound with moments on an open d shell can be several times too narrow."]}, "run_times": {"this_property": ["r²SCAN single point with band energies, 5 runs (18 atoms, 180 k-points, spin-polarised): from 44 s (bands at 65 k-points) to 1.9 min (bands at 262 k-points) on 16 vCPUs (AMD EPYC), summing to 7.3 min.", "BoltzTraP2, band interpolation and Boltzmann transport (18 atoms, 10 bands, 588 irreducible k-points): 7 s on 4 vCPUs (AMD EPYC).", "Together these used 1.9 vCPU-hours."]}}